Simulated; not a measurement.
{"formula": "Ni21Ga2B6", "space_group": "Fm-3m", "property": "magnetic moments under pressure", "method": {"name": "r²SCAN, from cells of slightly less and more volume with the shape and atoms relaxed, at 0 K", "program": "dft", "known_error": "In our tests of r²SCAN on three strongly magnetic metals, the net moment's fall with pressure was within 12% of the measured one in two of them, but three times too small in YFe₂, and in 29 crystals whose d ln m/d ln V was 1 or more, another meta-GGA found no magnetic order in half, and typically differed by a factor of two in the rest."}, "notes": ["The remaining notes are on the crystal's structure and ground state.", "r²SCAN can give a metal moments that are too large, or that the real one lacks, and can choose the wrong order."], "structure": {"cell": {"a": 10.372}, "sites": [["Ni", "4a", 0, 0, 0], ["Ni", "32f", 0.3823, 0.3823, 0.3823], ["Ni", "48h", 0, 0.1686, 0.1686], ["Ga", "8c", 0.25, 0.25, 0.25], ["B", "24e", 0.2739, 0, 0]], "relaxed_in": "r²SCAN", "starting_structure": "a calculated one from the Materials Project"}, "values": {"log_moment_slope_with_log_volume": 2.96, "hydrostatic_bulk_modulus_GPa": 240}, "ground_state": {"method": "r²SCAN", "program": "dft", "energy_above_hull_meV_per_atom": 0, "magnetic_order": "ferromagnetic"}, "notes_on_the_results": {"notes": ["With 2% less and more volume (steps of 0.02 in ln V), and the shape and atoms relaxed, in the same magnetic order, the pressure changes by +5.02 and −4.57 GPa, which is a bulk modulus of 240 GPa.", "The integral of the spin density's size, which is 0.08 μB per atom, changes by −5.95% when squeezed and by +5.90% when stretched, so d ln m/d ln V is 2.96. The net moment changes by −0.093 and +0.088 μB per formula unit."]}, "run_times": {"this_property": ["r²SCAN relaxation in a fixed cell, 3 runs (29 atoms, 7×7×7 k-mesh, spin-polarised): from 42 s (3 steps) to 59 s (4 steps) on 16 vCPUs (AMD EPYC), summing to 2.5 min."]}}